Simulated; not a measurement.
{"formula": "K6Fe2O5", "space_group": "Cm", "property": "magnetic ordering temperature, exchange couplings and magnons", "method": {"name": "r²SCAN linear response, with a classical Monte Carlo", "program": "The DFT code and UppASD 6.0.2", "known_error": "On insulators it came within a fifth of the measured ordering temperature for 10 of 16 in our first test, but within a quarter for only 3 of 11 in a second, where it gave 0.5 to 5 times the measured one."}, "notes": ["The spins are turned slightly, with all the electrons free to relax, and the energy is mapped on E = −Σ J e·e over pairs of unit vectors, so a positive J favours parallel spins.", "The magnons are from linear spin-wave theory without anisotropy.", "The response is on a k-mesh of 40 points, with 272 empty bands and a smearing of 0.05 eV.", "The response leaves out the U with which the crystal was relaxed.", "The Curie–Weiss temperature is much rougher than an ordering temperature, and can have the wrong sign where couplings compete.", "A coupling's neighbours are the number of such pairs that an atom of its first site has, on average.", "With the same couplings, quantum spins S would have mean-field and Curie–Weiss temperatures (S + 1)/S times as large as these classical ones.", "For Cr, Mn, Fe and Ni, r²SCAN's couplings are about 1.1 to 1.7 times too strong (judging by Alaei et al., arXiv:2504.15764). Classical spins order too low, which partly hides that in the temperature.", "An element's sites are numbered as they come in the structure.", "The remaining notes are on the crystal's structure and ground state.", "In our tests on oxides, the gap in r²SCAN with a U missed measured ones by 0.5 eV on average, and was about as often too wide as too narrow.", "r²SCAN+U can choose the wrong magnetic order, or give one to a crystal that really has none."], "caution": "The crystal's structure or ground state is in some doubt; see the notes after the results.", "values": {"neel_temperature_K": 48, "mean_field_temperature_K": 379, "curie_weiss_temperature_K": -372, "model_keeps_the_order": true, "magnon_bandwidth_meV": 29, "fastest_magnon_speed_km_per_s": 12, "slowest_magnon_speed_km_per_s": 3.6, "mean_spins_with_what_they_induce_μB": {"Fe1": 3.93, "Fe2": 3.93}, "chief_couplings": [{"pair": "Fe1–Fe2", "distance_Å": 3.57, "neighbours": 1, "spins": "opposed", "J_meV": -88.0}, {"pair": "Fe1–Fe2", "distance_Å": 4.87, "neighbours": 1, "spins": "opposed", "J_meV": -3.9}, {"pair": "Fe1–Fe2", "distance_Å": 5.16, "neighbours": 1, "spins": "opposed", "J_meV": -4.3}, {"pair": "Fe1–Fe2", "distance_Å": 7.11, "neighbours": 2, "spins": "parallel", "J_meV": 0.19}]}, "structure": {"cell": {"a": 6.878, "b": 11.4, "c": 6.635, "beta": 92.78}, "sites": [["K", "2a", 0, 0, 0], ["K", "2a", 0.2858, 0, 0.6591], ["K", "4b", 0.1375, 0.2903, 0.8235], ["K", "4b", 0.1408, 0.2587, 0.3307], ["Fe", "2a", 0.43, 0, 0.1606], ["Fe", "2a", 0.8309, 0, 0.5238], ["O", "2a", 0.5731, 0, 0.4115], ["O", "4b", 0.3378, 0.1401, 0.0484], ["O", "4b", 0.4466, 0.3593, 0.6016]], "relaxed_in": "r²SCAN+U (U = 2.5 eV on Fe)", "starting_structure": "a calculated one from the Materials Project"}, "ground_state": {"method": "r²SCAN+U", "program": "dft", "energy_above_hull_meV_per_atom": 5, "magnetic_order": "antiferromagnetic"}, "notes_on_the_results": {"notes": ["In this calculation it is an insulator. The moments on O2 (0.17 μB) and O3 (0.17 μB) count as induced, and not as spins.", "All of one atom's couplings add up to: Fe1 +98.4, Fe2 +97.8 meV. In such a sum each counts as positive where it favours this order. The model fades them out between 7 and 14 Å, and each sum is of the faded ones, though the chief couplings are given whole. In the model, parallel spins lie 97 meV per spin above this order, with the structure held.", "In the model this order is stable against every small turn, so no spiral, canting or other order lies lower.", "The remaining notes are on the crystal's structure and ground state.", "The lowest calculated mixture of competing phases rests on the fitted energy of Fe, with which that metal's compounds are usually off by 0.1 eV for each of its atoms, and seldom by over 0.3. Alloys and other metal-rich compounds of Fe are left out in r²SCAN+U, and one of them might lower the mixture."]}, "run_times": {"this_property": ["r²SCAN single point (26 atoms, 36 k-points, spin-polarised, light settings): 13 s on 16 vCPUs (AMD EPYC).", "r²SCAN single point with exchange couplings (26 atoms, 40 k-points, spin-polarised): 7.2 min on 16 vCPUs (AMD EPYC).", "UppASD, classical Heisenberg Monte Carlo temperature scan with the model's ground state and spin waves (4 spins and 178 couplings per cell, supercells of some thousands of spins): 44 s on 16 vCPUs (AMD EPYC).", "Together these used 2.2 vCPU-hours."]}}